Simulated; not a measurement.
{"formula": "Ce2YTiN5", "space_group": "Cmc2_1", "property": "relaxed structure and formation energy", "method": {"name": "r²SCAN", "program": "dft", "known_error": "On compounds other than oxides and halides in our tests, it missed measured formation enthalpies by 0.06 eV per atom and volumes by 1.6% on average. Its competing phases and elements may have used any of our builds. Put on one zero, their energies agreed within 0.13 meV per atom in nine of ten, but about one magnetic run in fifty ended in another state."}, "notes": ["The hull is built from a list of measured and predicted phases of these elements, in the same method. Most of those were relaxed by a learned potential and then loosely by DFT, which in a few left the potential's cell as it was.", "In our tests the cohesive energies of 22 transition metals missed by 0.4 eV per atom on average, and a compound carries its elements' errors in proportion.", "A label such as Ce1 counts that element's sites, in the structure's order.", "Our list of phases has no other structure of this formula, so none was compared.", "The gap in r²SCAN is typically 20 to 30% too narrow, by our tests."], "structure": {"cell": {"a": 3.487, "b": 13.497, "c": 11.098}, "sites": [["Ce", "4a", 0, 0.127, 0], ["Ce", "4a", 0, 0.1322, 0.4638], ["Y", "4a", 0, 0.2297, 0.7219], ["Ti", "4a", 0, 0.4964, 0.2244], ["N", "4a", 0, 0.0564, 0.6706], ["N", "4a", 0, 0.2816, 0.0667], ["N", "4a", 0, 0.2862, 0.3667], ["N", "4a", 0, 0.3842, 0.6364], ["N", "4a", 0, 0.4683, 0.8929]], "relaxed_in": "r²SCAN", "before_relaxation": {"source": "a calculated one from the Alexandria database", "space_group": "Cmc2_1", "cell": {"a": 3.505, "b": 13.551, "c": 11.17}, "sites": [["Ce", "4a", 0, 0.1279, 0], ["Ce", "4a", 0, 0.1317, 0.4655], ["Y", "4a", 0, 0.2307, 0.7229], ["Ti", "4a", 0, 0.4965, 0.2246], ["N", "4a", 0, 0.057, 0.6716], ["N", "4a", 0, 0.2817, 0.0677], ["N", "4a", 0, 0.2859, 0.3682], ["N", "4a", 0, 0.3846, 0.6347], ["N", "4a", 0, 0.4658, 0.892]]}}, "values": {"formation_energy_eV_per_atom": -1.637, "energy_above_hull_meV_per_atom": 81, "cohesive_energy_eV_per_atom": 6.16, "band_gap_eV": 1.3, "gap_is_direct": false, "least_direct_gap_eV": 1.4, "density_g_per_cm3": 6.19, "volume_Å3_per_atom": 14.51, "magnetic_order": "none", "dimensions_of_bonding": 3, "is_polar": true, "nearest_neighbours_Å": {"Ti–N": 1.88, "Ce–N": 2.21, "Y–N": 2.29}, "neighbours": {"Ce1": "8 N (5 at 2.21 to 2.57 and 3 at 3.01 to 3.12 Å), 3 Y (1 at 3.38 and 2 at 3.58 Å), 5 Ce (2 at 3.49, 1 at 3.52 and 2 at 3.71 Å) and 2 Ti at 3.51 Å", "Ce2": "6 N at 2.34 to 2.51 Å, 3 Y (1 at 3.15 and 2 at 3.70 Å), 5 Ce (2 at 3.49, 1 at 3.52 and 2 at 3.71 Å) and 2 Ti at 3.67 Å [CeN₆ octahedron, angles 76 to 111°]", "Y": "6 N at 2.29 to 2.46 Å, 6 Ce at 3.15 to 3.70 Å, 2 Y at 3.49 Å and 3 Ti (2 at 3.52 and 1 at 3.70 Å) [YN₆ octahedron, angles 76 to 111°]", "Ti": "4 N (1 at 1.88, 1 at 1.93 and 2 at 1.98 Å), 2 Ti at 3.49 Å, 4 Ce (2 at 3.51 and 2 at 3.67 Å) and 2 Y at 3.52 Å", "N1": "2 Ti at 1.98 Å (124° apart), 1 Y at 2.41 Å and 2 Ce at 2.51 and 3.12 Å", "N2": "3 Ce (1 at 2.21 and 2 at 2.39 Å) and 2 Y at 2.46 Å", "N3": "3 Ce (1 at 2.34 and 2 at 2.57 Å) and 2 Y at 2.38 Å", "N4": "1 Ti at 1.88 Å, 1 Y at 2.29 Å and 2 Ce at 2.31 Å", "N5": "1 Ti at 1.93 Å and 4 Ce (2 at 2.35 and 2 at 3.01 Å)"}, "lowest_mixture_of_other_formulas": [{"formula": "Ce3Ti2N6", "space_group": "I4/mmm", "share_of_atoms": 0.611, "formation_energy_eV_per_atom": -1.763, "structure_is_from": "Alexandria"}, {"formula": "YN", "space_group": "Fm-3m", "share_of_atoms": 0.222, "formation_energy_eV_per_atom": -1.959, "structure_is_from": "the Materials Project"}, {"formula": "Ce3N4", "space_group": "R-3m", "share_of_atoms": 0.13, "formation_energy_eV_per_atom": -1.582, "structure_is_by_analogy": true}, {"formula": "N2", "space_group": "Pa-3", "share_of_atoms": 0.037, "formation_energy_eV_per_atom": -0.016, "structure_is_from": "the Materials Project"}], "energy_above_that_mixture_meV_per_atom": 81}, "notes_on_the_results": {"notes": ["DFT reaches this structure both by itself and after a learned potential has taken the relaxation's first steps. No distortion of lower symmetry was looked for, except any that an order of spins or orbitals brings, so the crystal may be unstable against one.", "Through its 8 N, Ce1 shares faces with 3 Ce, edges with 2 Ce, 3 Y and 2 Ti, and corners with 2 Ce, 3 Y and 2 Ti. Through its 6 N, Ce2 shares faces with 1 Ce and 1 Y, edges with 4 Ce, and corners with 2 Ce (Ce–N–Ce 135°), 4 Y and 4 Ti. Through its 6 N, Y shares a face with 1 Ce, edges with 3 Ce and 2 Y, and corners with 7 Ce and 3 Ti. Through its 4 N, Ti shares edges with 2 Ce, and corners with 6 Ce, 3 Y and 2 Ti (Ti–N–Ti 124°).", "The formation energy is relative to fcc Ce, hcp Y (ferromagnetic in r²SCAN, unlike the real metal; the moments lower that metal by about 40 meV per Y atom), ω-Ti (lower in r²SCAN than its usual form) and N₂ molecules.", "No moments survive from a start with parallel spins.", "The band gap is indirect, from the zone-boundary point k = (0.5, 0.5, 0) to a point near k = (0, 0.5, 0). The least direct gap lies at the zone-boundary point k = (0, 1, 0). Here k is in the reciprocal axes of the conventional cell."]}, "run_times": {"relaxation_and_ground_state": ["The learned potential PET-MAD, first guess at the structure, which DFT may not use (18 atoms): 18 s on 4 vCPUs (AMD EPYC).", "r²SCAN single point, 3 runs (18 atoms): from 21 s (40 k-points, spin-polarised) to 34 s (180 k-points) on 4 vCPUs (AMD EPYC), summing to 80 s.", "r²SCAN relaxation (18 atoms, 81 k-points, 8 steps): 24 s on 16 vCPUs (Intel Xeon).", "r²SCAN relaxation (18 atoms, 24 k-points, 5 steps): 28 s on 4 vCPUs (Intel Xeon).", "r²SCAN single point with band energies (18 atoms, 40 k-points, bands at 52 k-points): 16 s on 16 vCPUs (Intel Xeon).", "r²SCAN single point with band energies (18 atoms, 40 k-points, bands at 17 k-points): 44 s on 4 vCPUs (Intel Xeon).", "Together these used 22 vCPU-minutes."]}}